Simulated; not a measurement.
{"formula": "Ca3Pt2P4", "space_group": "C2/m", "property": "plasma frequency and Fermi velocity", "method": {"name": "r²SCAN", "program": "The DFT code and BoltzTraP2 26.3.1", "known_error": "In our tests on 28 metals, its plasma frequencies missed the measured ones by 13% in the median and were mostly too high, most of all in the magnets Fe and FeSn, at 1.7 and 2.6 times the measured."}, "notes": ["BoltzTraP2 interpolated the bands from 353 irreducible k-points. The sums over the Fermi surface are at 300 K, without spin–orbit coupling. The plasma frequency is Drude's, unscreened. All electrons are taken to have one mean free path λ, which isn't calculated. Correlations that make electrons heavier are left out."], "structure": {"cell": {"a": 10.752, "b": 4.127, "c": 7.953, "beta": 98.03}, "sites": [["Ca", "2a", 0, 0, 0], ["Ca", "4i", 0.3329, 0, 0.3302], ["Pt", "4i", 0.391, 0, 0.7189], ["P", "4i", 0.0531, 0, 0.3886], ["P", "4i", 0.2753, 0, 0.9416]], "relaxed_in": "r²SCAN", "starting_structure": "a calculated one from the Alexandria database"}, "values": {"plasma_frequency_eV": 3.61, "rms_fermi_velocity_1e5_m_per_s": 5.3, "resistivity_times_mean_free_path_1e-16_ohm_m2": 23.3, "lowest_plasma_frequency_eV": 1.84, "highest_plasma_frequency_eV": 5.04, "resistivity_times_mean_free_path_along_best_axis_1e-16_ohm_m2": 13.9, "resistivity_times_mean_free_path_along_worst_axis_1e-16_ohm_m2": 68.4}, "ground_state": {"method": "r²SCAN", "program": "dft", "energy_above_hull_meV_per_atom": 41, "magnetic_order": "none"}, "notes_on_the_results": {"notes": ["The plasma frequency is 5.04 eV along b, 3.21 at 11° from [10−1] and 1.84 at 22° from the normal to the ab plane, with a root mean square of 3.61. On their own k-mesh, these sums have 0.34 states per eV and atom at the Fermi level.", "The resistivity times λ is 13.9 × 10⁻¹⁶ Ω m² along b, 23.8 at 16° from a and 68.4 at 16° from the normal to the ab plane, with a harmonic mean of 23.3."]}, "run_times": {"this_property": ["r²SCAN single point with band energies, 3 runs (9 atoms, 240 k-points): from 10 s (bands at 128 k-points) to 13 s (bands at 353 k-points) on 16 vCPUs (AMD EPYC), summing to 33 s.", "BoltzTraP2, band interpolation and Boltzmann transport, 2 runs (9 atoms, 3 bands): 5 s (353 irreducible k-points) and 7 s (128 irreducible k-points) on 4 vCPUs (AMD EPYC).", "Together these used 9.6 vCPU-minutes."]}}